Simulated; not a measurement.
{"formula": "Ca12Ag6Ga", "space_group": "Im-3", "property": "optical response and colour of a metal", "method": {"name": "r²SCAN", "program": "dft", "known_error": "In our tests on 21 metals, its reflectance near 633 nm missed the measured one by 4 percentage points in the median, but by 19 to 28 in copper, TiN and AuAl₂, and in an earlier test by 38 in VN."}, "notes": ["The spectrum is that of independent particles, without local fields or spin–orbit coupling. The free electrons' damping isn't calculated, but taken as 0.1 eV. The transitions between bands are smeared by 0.1 eV, and their lifetimes, which would smooth peaks and dips, are left out.", "A reflectance is a flat surface's at normal incidence, and the colour is that of its mirror reflection in daylight. They and ε are means over polarisations. The film is free-standing and has that mean ε, and the sunlight is AM1.5G. The sphere is far smaller than the wavelength, and a value for a range is a mean over photon energy.", "r²SCAN puts the filled d bands of Ag too high, so any transitions from them begin too low, in a true metal by some tenths of an eV.", "The lowest plasmon is taken as the first energy at which ε₁ rises through zero with an ε₂ under 2, or under 5 if that zero is sharp. The strongest peak of energy loss can lie far higher. Over 8 eV ε₁ often grazes zero, so the plasmon can be many eV wide, and another zero could have counted. Its energy hasn't been tested against measurement."], "values": {"unscreened_plasma_energy_of_free_electrons_eV": 2.26, "lowest_plasmon_eV": 9.37, "interband_onset_eV": null, "reflectance_percent": {"450 nm": 59, "550 nm": 65, "633 nm": 64, "650 nm": 64}, "permittivity_at_633_nm": {"ε1": -8.8, "ε2": 11}, "interband_ε2": {"0.5 eV": 112, "0.75 eV": 59, "1 eV": 26, "1.25 eV": 16, "1.5 eV": 16, "2 eV": 11, "3 eV": 4.3, "5 eV": 2.5}, "plasmonic_quality_−ε1/ε2_at_633_nm": 0.78, "colour_CIELAB": {"L*": 84, "a*": -1, "b*": 5, "C*": 5}, "sunlight_absorbed_by_an_opaque_piece_percent": 33, "daylight_through_a_10_nm_film_percent": 42, "absorption_of_a_small_sphere_in_water_um2_per_um3": {"400 to 700 nm": 39, "700 to 1350 nm": 6.7}, "mean_interband_ε2_from_800_to_2500_nm": 39}, "structure": {"cell": {"a": 10.468}, "sites": [["Ca", "24g", 0, 0.181, 0.2896], ["Ag", "12e", 0.1306, 0, 0.5], ["Ga", "2a", 0, 0, 0]], "relaxed_in": "r²SCAN", "starting_structure": "a calculated one from the Alexandria database"}, "ground_state": {"method": "r²SCAN", "program": "dft", "energy_above_hull_meV_per_atom": 66, "magnetic_order": "none"}, "notes_on_the_results": {"notes": ["The mean ε₁ first rises through zero at 4.51 eV, but with an ε₂ of 2.3 that is too damped to count as a plasmon. With such a loss a zero counts only if its width is under a fifth of its energy, and this one's width is 3.46 eV. The lowest zero that is sharp, or has little loss, is the plasmon at 9.37 eV.", "Up to 8 eV, the mean ε₂ of the transitions between bands has a local peak of 3.2 at 6.1 eV. It is already over 1 at 0.3 eV, the lowest energy that is looked at, so no onset is given. A clear window, in which it stays under 1 just above the plasmon, is looked for only where the plasmon lies under 5 eV.", "Between 0.5 and 5 eV, a small sphere of it in water absorbs with its most prominent peak at 3.64 eV, where its cross-section for each volume is 135 μm² per μm³ and ε is −2.5 + 2.4i. The sphere's plasmon needs ε₁ near −3.5 and a small ε₂."]}, "run_times": {"this_property": ["r²SCAN single point with independent-particle optics (19 atoms, 5×5×5 k-mesh, 338 bands, k·p interpolation between the k-points): 5.1 min on 4 vCPUs (Intel Xeon)."]}}